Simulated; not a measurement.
{"formula": "CaIrPt", "space_group": "Imma", "property": "Mössbauer parameters", "of": {"nucleus": "193Ir"}, "method": {"name": "r²SCAN", "program": "dft", "known_error": "These runs use the DFT code's usual PAW data, as the ground state did."}, "notes": ["The hyperfine field rests on the calculated magnetic order, leaves out its orbital and dipolar parts, which can be as large, and isn't given as a value. It has hardly been tested at this nucleus, and may be several times off.", "Spin–orbit coupling is left out, which can move the gradients at and beside Ir and Pt. In our tests it moved some heavy elements' by next to nothing, and Bi's in Bi₂Se₃ by over half.", "The gradients are those of the magnetic state, whose order, uneven filling of the orbitals or slight distortion can give a site a gradient or an asymmetry that the structure's symmetry forbids."], "caution": "The crystal's structure or ground state is in some doubt; see the notes after the results.", "values": {"sites": {"Ir": {"isomer_shift_mm_per_s": 0.97, "quadrupole_splitting_mm_per_s": -2.74, "Vzz_1e21_V_per_m2": -17.8, "asymmetry": 0.01, "Vzz_axis": "at 45° to its shortest bond (to Ir)", "contact_hyperfine_field_T": null}}}, "structure": {"cell": {"a": 5.264, "b": 5.384, "c": 7.692}, "sites": [["Ca", "4e", 0, 0.25, 0.6221], ["Ir", "4c", 0.25, 0.25, 0.25], ["Pt", "4a", 0, 0, 0]], "relaxed_in": "r²SCAN", "starting_structure": "a calculated one from the Alexandria database"}, "ground_state": {"method": "r²SCAN", "program": "dft", "energy_above_hull_meV_per_atom": 10, "magnetic_order": "ferromagnetic", "kind_of_order_is_decided_in_this_method": false}, "notes_on_the_results": {"notes": ["The parameters are for atoms at rest. Velocities are for the γ ray of 73 keV. The splitting has the sign of eQVzz, for the ground level's tabulated quadrupole moment Q of +751 mb (Stone, IAEA, INDC(NDS)-0833, 2021).", "At Ir the calculation gives a contact hyperfine field of −4.9 T, counted as positive along the crystal's net spin moment.", "By Löwdin's projections in the DFT code, Ir's d orbitals hold 8.07 electrons, and dxy + dx²−y² − (dxz + dyz)/2 − dz² is +0.31, with z along the axis of Vzz. These counts move charge from anions to cations, so they compare only between sites with like neighbours, and to about 0.03 electron. A positive imbalance makes Vzz more positive, but uneven p orbitals, which aren't counted, often outweigh it.", "The isomer shift is against Ir metal, from the density at the nucleus by a straight line that is fitted to the measured shifts of 7 sites. So few sites make the known error itself unsure, and five of them are complex ions, which we calculated in salts of our own choice.", "The remaining notes are on the crystal's structure and ground state.", "The magnetic order is undecided, since the lowest states are too close to rank with confidence. DFT often gives a metal weak moments that the real one lacks, so this one's may not be real.", "The moments vanish in a run with spin–orbit coupling, so the magnetic order that is given may exist only without it."]}, "run_times": {"this_property": ["r²SCAN single point with electric field gradients (6 atoms, 3,888 k-points, spin-polarised): 50 s on 16 vCPUs (Intel Xeon).", "r²SCAN single point with electric field gradients on a coarser k-mesh as a check (6 atoms, 12×12×12 k-mesh, spin-polarised): 80 s on 4 vCPUs (Intel Xeon).", "r²SCAN single point (6 atoms, 10×10×10 k-mesh, spin-polarised): 30 s on 16 vCPUs (AMD EPYC).", "Together these used 27 vCPU-minutes."]}}